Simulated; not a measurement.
{"formula": "CdSc2S4", "space_group": "Fd-3m", "property": "lattice thermal conductivity", "of": {"temperature_K": 600}, "method": {"name": "the phonons' Boltzmann equation with three-phonon, four-phonon and isotope scattering, and wave-like tunnelling between branches, on forces from r²SCAN", "program": "The DFT code, phono3py 4.13 and FourPhonon 1.3, with our own scripts for the force constants", "known_error": "In our test of r²SCAN near 300 K on 44 crystals that are bonded in three dimensions, it lay typically 13% above single crystals' measured values and 50% above polycrystals', and one in ten was off by a factor of 2."}, "notes": ["The crystal is taken as perfectly ordered, and any mixing of its elements on one kind of site, as in a solid solution, would usually lower the conductivity, and greatly if their masses differ widely.", "The conductivity is a mean over directions, for the perfect lattice as it is at 0 K, whether or not that survives to this temperature.", "The force constants were fitted to the forces in 44 randomly displaced supercells, with Born charges found by perturbation theory with r²SCAN.", "The strongest bonds set the cubic forces' share, which says little of a loosely held atom.", "The carriers' medians are weighted by the heat that each mode carries, and that of the free path needn't be the product of the other two. These medians follow whichever modes still carry the heat, so more scattering can raise them.", "Branches are counted from the lowest at each wavevector.", "The phonons' mesh has 729 wavevectors, and a listed mode's share of the heat is that of all its equivalent wavevectors together. The modes nearest Γ also stand for the longer waves that the mesh misses, so their shares, and those of the lowest frequencies, depend on the mesh.", "Tunnelling between branches is in the conductivity, and is left out of the shares of the heat and of the medians.", "Wavevectors q are in the reciprocal axes of the conventional cell.", "The remaining notes are on the crystal's structure and ground state.", "The gap in r²SCAN is typically 20 to 30% too narrow, by our tests."], "structure": {"origin_choice": 2, "cell": {"a": 10.774}, "sites": [["Cd", "8a", 0.125, 0.125, 0.125], ["Sc", "16d", 0.5, 0.5, 0.5], ["S", "32e", 0.2603, 0.2603, 0.2603]], "relaxed_in": "r²SCAN", "starting_structure": "a calculated one from the Materials Project"}, "values": {"conductivity_W_per_m_K": 3.2, "isotopically_pure_conductivity_W_per_m_K": 3.2, "conductivity_in_100_nm_grains_W_per_m_K": 2.2, "frequency_below_which_heat_is_carried_in_100_nm_grains_cm-1": {"50%": 55, "90%": 170}, "percent_of_heat_by_the_lowest_three_branches_in_100_nm_grains": 65, "lattice_thermal_diffusivity_mm2_per_s": 1.8, "isochoric_heat_capacity_MJ_per_m3_K": 1.81, "heat_carriers": {"median_free_path_nm": 48, "median_speed_km_per_s": 2.6, "median_lifetime_ps": 15, "percent_of_heat_capacity_that_carries_half_the_heat": 0.6}, "frequency_below_which_heat_is_carried_cm-1": {"50%": 42, "90%": 144}, "percent_of_heat_by_frequency_cm-1": {"0 to 20": 7, "20 to 40": 39, "40 to 60": 23, "60 to 80": 8, "80 to 100": 2, "100 to 120": 4, "120 to 140": 4, "140 to 160": 3, "160 to 180": 2, "180 to 200": 1, "over 200": 4}, "percent_of_heat_by_branch": {"1": 25, "2": 31, "3": 21, "4": 1, "5": 0, "6": 0, "7 to 42": 21}, "modes_that_carry_the_most_heat": [{"branch": 3, "at": "q = (1/9, 1/9, 1/9)", "equivalent_wavevectors": 8, "frequency_cm-1": 35, "speed_km_per_s": 5.7, "lifetime_ps": 30, "percent_of_heat": 9.1}, {"branch": 2, "at": "q = (2/9, 2/9, 0)", "equivalent_wavevectors": 12, "frequency_cm-1": 30, "speed_km_per_s": 3.0, "lifetime_ps": 48, "percent_of_heat": 4.5}, {"branch": 2, "at": "q = (1/3, 1/9, 1/9)", "equivalent_wavevectors": 24, "frequency_cm-1": 33, "speed_km_per_s": 2.6, "lifetime_ps": 32, "percent_of_heat": 4.3}, {"branch": 1, "at": "q = (2/9, 0, 0)", "equivalent_wavevectors": 6, "frequency_cm-1": 22, "speed_km_per_s": 3.0, "lifetime_ps": 73, "percent_of_heat": 4.2}, {"branch": 2, "at": "q = (2/9, 0, 0)", "equivalent_wavevectors": 6, "frequency_cm-1": 22, "speed_km_per_s": 3.0, "lifetime_ps": 73, "percent_of_heat": 4.2}, {"branch": 1, "at": "q = (1/3, 1/9, 1/9)", "equivalent_wavevectors": 24, "frequency_cm-1": 30, "speed_km_per_s": 2.9, "lifetime_ps": 24, "percent_of_heat": 3.9}, {"branch": 1, "at": "q = (1/9, 1/9, 1/9)", "equivalent_wavevectors": 8, "frequency_cm-1": 15, "speed_km_per_s": 2.4, "lifetime_ps": 66, "percent_of_heat": 3.6}, {"branch": 2, "at": "q = (1/9, 1/9, 1/9)", "equivalent_wavevectors": 8, "frequency_cm-1": 15, "speed_km_per_s": 2.4, "lifetime_ps": 66, "percent_of_heat": 3.6}], "heat_capacity_weighted_anharmonic_linewidth_percent_of_frequency": 3.5, "cubic_forces_at_classical_thermal_displacements_percent_of_harmonic": 27, "four_phonon_percent_of_heat_carrying_phonons_scattering": 14, "tunnelling_percent_of_conductivity": 11}, "ground_state": {"method": "r²SCAN", "program": "dft", "energy_above_hull_meV_per_atom": 0, "magnetic_order": "none"}, "notes_on_the_results": {"notes": ["The conductivity would be 15% higher without four-phonon scattering, and unchanged in the relaxation-time approximation.", "Our own correction for the longest sound waves, which phono3py's mesh samples poorly, gives 13% of the conductivity.", "The grains' walls are taken to scatter every phonon. The conductivity in grains includes 0.35 W/(m K) of tunnelling, which was calculated again with the walls' scattering added to the modes' widths.", "Tunnelling isn't calculated again for the mean values without four-phonon scattering and with one isotope of each element, but is held at 0.36 W/(m K).", "By the fitted force constants, the lowest optical mode at Γ is 87 cm⁻¹, with 48% of its kinetic energy on Cd, 28% on S and 23% on Sc; and the lowest mode of the waves that double the cell, at L, is 52 cm⁻¹, moving the atoms mostly across the wavevector, with 37% of its kinetic energy on Cd, 34% on S and 29% on Sc. A mode can be low because its atoms are heavy, so these shares needn't show which atom is held most loosely.", "A separate calculation of its harmonic spectrum, by frozen waves, found no imaginary mode at its own wavevectors."]}, "run_times": {"this_property": ["Drawing of randomly displaced supercells: 1 s on 4 vCPUs (AMD EPYC).", "r²SCAN single point, 48 runs: from 10 s (42 atoms, 9 k-points) to 27 s (70 atoms, 2×2×2 k-mesh) on 16 vCPUs (AMD EPYC), summing to 13 min.", "r²SCAN DFPT permittivity and Born charges with their ground state (14 atoms, 4×4×4 k-mesh, further k-points of its own for the field's response): 19 s on 16 vCPUs (Intel Xeon).", "phono3py and FourPhonon, phonon Boltzmann transport with three-phonon scattering and randomly sampled four-phonon processes, after a fit of force constants to given forces (14 atoms, 729 three-phonon q-points): 90 s on 16 vCPUs (Intel Xeon).", "Together these used 4.0 vCPU-hours."]}}